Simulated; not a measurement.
{"series": "A film of tetragonal (P4mm) PbTiO₃ (001), 17 cation planes thick, at −1% strain, between Pt(001) electrodes", "what_changes": "the film's endings", "about": "These values are gathered from the members' own records, and the series may have further members that aren't given here. A pair of members is compared in the methods that have both. The methods disagree on it if two put it in opposite orders, each by more than any stated margin, and it's otherwise too close to tell if one is within that margin. Signs are counted likewise. A percentage is null where the mean size is within the margin. Agreement between methods doesn't show that they're right.", "quantities": [{"quantity": "the electron barrier at the top electrode, with the polarisation pointing towards it, with HSE06's band edges, in eV", "methods_and_checks": ["Each is a shorted, periodic stack at 0 K, relaxed in r²SCAN+rVV10 in VASP from one domain, with interfaces that the learned potential PET-MAD proposed. The other methods are single points on that structure. The electrodes are strained onto the film, by amounts and in cells that can differ between members. An alloy is one ordered arrangement. A stack with an electrode of pure Fe, Co or Ni has collinear spin, and any other has no spin, even if it's magnetic. A barrier is the distance from the Fermi level to the film's band edge, extrapolated to its outermost cations along the straight line of the electrostatic potential at its middle's atoms, whose slope is the field. In a polar (001) fluorite that line is fitted with a tail from each face, which falls to 31% a plane, so its field is the one that the middle would have without the faces' distortions. The values with HSE06's edges are r²SCAN+rVV10's, moved by HSE06's shift of the edge in the film's bulk, so for one bulk their changes are r²SCAN+rVV10's own. These ideal interfaces miss our marks against measured ones, which are rough, oxidised and full of defects. Our 52 barriers with HSE06's edges are a mean of 0.6 eV (28%) off, counting three that we couldn't calculate as wholly wrong, and their changes between electrodes 0.47 eV (94%), with 71% of signs right. In GaN the Fermi level always came out too near the valence band, by up to 1.2 eV. In our own tests, HSE06 in the whole stack differed from its edges alone by a mean of 0.15 eV, and by up to 0.7 (25%). An electrode twice as thick moved two stacks' barriers by up to 0.07 eV (3%), and Quantum ESPRESSO matched VASP's PBEsol barriers to a mean of 0.01 eV (under 1%). Faces of nearly the same energy can have very different barriers, and the search can miss a lower one. Between HfO₂, Hf₀.₅Zr₀.₅O₂ and ZrO₂ on one electrode, beyond the usual shift between those films, 30% of the barriers differed by over 0.25 eV (14% of their mean), and the worst by 2.5 eV, which can reverse the change on switching. So such a difference may come from the face that was found, and not from the film or electrode."], "members": [{"member": "ending in PbO", "HSE06's edges on r²SCAN+rVV10's line-up": 1.51}, {"member": "ending in TiO₂", "HSE06's edges on r²SCAN+rVV10's line-up": 1.52}]}, {"quantity": "the electron barrier at the top electrode, with the polarisation pointing towards it, in eV", "methods_and_checks": ["Each is a shorted, periodic stack at 0 K, relaxed in r²SCAN+rVV10 in VASP from one domain, with interfaces that the learned potential PET-MAD proposed. The other methods are single points on that structure. The electrodes are strained onto the film, by amounts and in cells that can differ between members. An alloy is one ordered arrangement. A stack with an electrode of pure Fe, Co or Ni has collinear spin, and any other has no spin, even if it's magnetic. A barrier is the distance from the Fermi level to the film's band edge, extrapolated to its outermost cations along the straight line of the electrostatic potential at its middle's atoms, whose slope is the field. In a polar (001) fluorite that line is fitted with a tail from each face, which falls to 31% a plane, so its field is the one that the middle would have without the faces' distortions. These ideal interfaces miss our marks against measured ones, which are rough, oxidised and full of defects. Our 52 barriers with HSE06's edges are a mean of 0.6 eV (28%) off, counting three that we couldn't calculate as wholly wrong, and their changes between electrodes 0.47 eV (94%), with 71% of signs right. In GaN the Fermi level always came out too near the valence band, by up to 1.2 eV. In our own tests, HSE06 in the whole stack differed from its edges alone by a mean of 0.15 eV, and by up to 0.7 (25%). An electrode twice as thick moved two stacks' barriers by up to 0.07 eV (3%), and Quantum ESPRESSO matched VASP's PBEsol barriers to a mean of 0.01 eV (under 1%). Faces of nearly the same energy can have very different barriers, and the search can miss a lower one. Between HfO₂, Hf₀.₅Zr₀.₅O₂ and ZrO₂ on one electrode, beyond the usual shift between those films, 30% of the barriers differed by over 0.25 eV (14% of their mean), and the worst by 2.5 eV, which can reverse the change on switching. So such a difference may come from the face that was found, and not from the film or electrode."], "members": [{"member": "ending in PbO", "r²SCAN+rVV10": 0.97, "PBEsol": 0.79, "LDA": 0.71, "RPBE": 0.8, "TASK": 1.15}, {"member": "ending in TiO₂", "r²SCAN+rVV10": 0.98, "PBEsol": 0.76, "LDA": 0.71, "RPBE": 0.8, "TASK": 1.17}], "agreement": {"margin": 0.05, "all methods": {"on_each_member's_sign": {"agree": 2, "disagree": 0}, "on_each_pair's_order": {"agree": 0, "disagree": 0, "too_close_to_tell": 1}}, "PBEsol against r²SCAN+rVV10": {"on_each_member's_sign": {"agree": 2, "disagree": 0}, "on_each_pair's_order": {"agree": 0, "disagree": 0, "too_close_to_tell": 1}, "mean_difference": -0.2, "mean_absolute_difference_as_percent_of_the_mean_size": 20.5, "mean_absolute_difference_in_changes_between_members_as_percent_of_their_mean_size": null}, "LDA against r²SCAN+rVV10": {"on_each_member's_sign": {"agree": 2, "disagree": 0}, "on_each_pair's_order": {"agree": 0, "disagree": 0, "too_close_to_tell": 1}, "mean_difference": -0.265, "mean_absolute_difference_as_percent_of_the_mean_size": 27.2, "mean_absolute_difference_in_changes_between_members_as_percent_of_their_mean_size": null}, "RPBE against r²SCAN+rVV10": {"on_each_member's_sign": {"agree": 2, "disagree": 0}, "on_each_pair's_order": {"agree": 0, "disagree": 0, "too_close_to_tell": 1}, "mean_difference": -0.175, "mean_absolute_difference_as_percent_of_the_mean_size": 17.9, "mean_absolute_difference_in_changes_between_members_as_percent_of_their_mean_size": null}, "TASK against r²SCAN+rVV10": {"on_each_member's_sign": {"agree": 2, "disagree": 0}, "on_each_pair's_order": {"agree": 0, "disagree": 0, "too_close_to_tell": 1}, "mean_difference": 0.185, "mean_absolute_difference_as_percent_of_the_mean_size": 19.0, "mean_absolute_difference_in_changes_between_members_as_percent_of_their_mean_size": null}}}, {"quantity": "the electron barrier at the top electrode, with the polarisation pointing away from it, with HSE06's band edges, in eV", "methods_and_checks": ["Each is a shorted, periodic stack at 0 K, relaxed in r²SCAN+rVV10 in VASP from one domain, with interfaces that the learned potential PET-MAD proposed. The other methods are single points on that structure. The electrodes are strained onto the film, by amounts and in cells that can differ between members. An alloy is one ordered arrangement. A stack with an electrode of pure Fe, Co or Ni has collinear spin, and any other has no spin, even if it's magnetic. A barrier is the distance from the Fermi level to the film's band edge, extrapolated to its outermost cations along the straight line of the electrostatic potential at its middle's atoms, whose slope is the field. In a polar (001) fluorite that line is fitted with a tail from each face, which falls to 31% a plane, so its field is the one that the middle would have without the faces' distortions. The values with HSE06's edges are r²SCAN+rVV10's, moved by HSE06's shift of the edge in the film's bulk, so for one bulk their changes are r²SCAN+rVV10's own. These ideal interfaces miss our marks against measured ones, which are rough, oxidised and full of defects. Our 52 barriers with HSE06's edges are a mean of 0.6 eV (28%) off, counting three that we couldn't calculate as wholly wrong, and their changes between electrodes 0.47 eV (94%), with 71% of signs right. In GaN the Fermi level always came out too near the valence band, by up to 1.2 eV. In our own tests, HSE06 in the whole stack differed from its edges alone by a mean of 0.15 eV, and by up to 0.7 (25%). An electrode twice as thick moved two stacks' barriers by up to 0.07 eV (3%), and Quantum ESPRESSO matched VASP's PBEsol barriers to a mean of 0.01 eV (under 1%). Faces of nearly the same energy can have very different barriers, and the search can miss a lower one. Between HfO₂, Hf₀.₅Zr₀.₅O₂ and ZrO₂ on one electrode, beyond the usual shift between those films, 30% of the barriers differed by over 0.25 eV (14% of their mean), and the worst by 2.5 eV, which can reverse the change on switching. So such a difference may come from the face that was found, and not from the film or electrode."], "members": [{"member": "ending in PbO", "HSE06's edges on r²SCAN+rVV10's line-up": 1.93}, {"member": "ending in TiO₂", "HSE06's edges on r²SCAN+rVV10's line-up": 1.57}]}, {"quantity": "the electron barrier at the top electrode, with the polarisation pointing away from it, in eV", "methods_and_checks": ["Each is a shorted, periodic stack at 0 K, relaxed in r²SCAN+rVV10 in VASP from one domain, with interfaces that the learned potential PET-MAD proposed. The other methods are single points on that structure. The electrodes are strained onto the film, by amounts and in cells that can differ between members. An alloy is one ordered arrangement. A stack with an electrode of pure Fe, Co or Ni has collinear spin, and any other has no spin, even if it's magnetic. A barrier is the distance from the Fermi level to the film's band edge, extrapolated to its outermost cations along the straight line of the electrostatic potential at its middle's atoms, whose slope is the field. In a polar (001) fluorite that line is fitted with a tail from each face, which falls to 31% a plane, so its field is the one that the middle would have without the faces' distortions. These ideal interfaces miss our marks against measured ones, which are rough, oxidised and full of defects. Our 52 barriers with HSE06's edges are a mean of 0.6 eV (28%) off, counting three that we couldn't calculate as wholly wrong, and their changes between electrodes 0.47 eV (94%), with 71% of signs right. In GaN the Fermi level always came out too near the valence band, by up to 1.2 eV. In our own tests, HSE06 in the whole stack differed from its edges alone by a mean of 0.15 eV, and by up to 0.7 (25%). An electrode twice as thick moved two stacks' barriers by up to 0.07 eV (3%), and Quantum ESPRESSO matched VASP's PBEsol barriers to a mean of 0.01 eV (under 1%). Faces of nearly the same energy can have very different barriers, and the search can miss a lower one. Between HfO₂, Hf₀.₅Zr₀.₅O₂ and ZrO₂ on one electrode, beyond the usual shift between those films, 30% of the barriers differed by over 0.25 eV (14% of their mean), and the worst by 2.5 eV, which can reverse the change on switching. So such a difference may come from the face that was found, and not from the film or electrode."], "members": [{"member": "ending in PbO", "r²SCAN+rVV10": 1.4, "PBEsol": 1.17, "LDA": 1.12, "RPBE": 1.22, "TASK": 1.71}, {"member": "ending in TiO₂", "r²SCAN+rVV10": 1.03, "PBEsol": 0.8, "LDA": 0.75, "RPBE": 0.85, "TASK": 1.27}], "agreement": {"margin": 0.05, "all methods": {"on_each_member's_sign": {"agree": 2, "disagree": 0}, "on_each_pair's_order": {"agree": 1, "disagree": 0}}, "PBEsol against r²SCAN+rVV10": {"on_each_member's_sign": {"agree": 2, "disagree": 0}, "on_each_pair's_order": {"agree": 1, "disagree": 0}, "mean_difference": -0.23, "mean_absolute_difference_as_percent_of_the_mean_size": 18.9, "mean_absolute_difference_in_changes_between_members_as_percent_of_their_mean_size": 0.0}, "LDA against r²SCAN+rVV10": {"on_each_member's_sign": {"agree": 2, "disagree": 0}, "on_each_pair's_order": {"agree": 1, "disagree": 0}, "mean_difference": -0.28, "mean_absolute_difference_as_percent_of_the_mean_size": 23.0, "mean_absolute_difference_in_changes_between_members_as_percent_of_their_mean_size": 0.0}, "RPBE against r²SCAN+rVV10": {"on_each_member's_sign": {"agree": 2, "disagree": 0}, "on_each_pair's_order": {"agree": 1, "disagree": 0}, "mean_difference": -0.18, "mean_absolute_difference_as_percent_of_the_mean_size": 14.8, "mean_absolute_difference_in_changes_between_members_as_percent_of_their_mean_size": 0.0}, "TASK against r²SCAN+rVV10": {"on_each_member's_sign": {"agree": 2, "disagree": 0}, "on_each_pair's_order": {"agree": 1, "disagree": 0}, "mean_difference": 0.275, "mean_absolute_difference_as_percent_of_the_mean_size": 22.6, "mean_absolute_difference_in_changes_between_members_as_percent_of_their_mean_size": 18.9}}}, {"quantity": "the upward polarisation in the film's middle, as a share of the bulk's at the same strain, after relaxing from the upward state", "methods_and_checks": ["Each is a shorted, periodic stack at 0 K, relaxed in r²SCAN+rVV10 in VASP from one domain, with interfaces that the learned potential PET-MAD proposed. The other methods are single points on that structure. The electrodes are strained onto the film, by amounts and in cells that can differ between members. An alloy is one ordered arrangement. A stack with an electrode of pure Fe, Co or Ni has collinear spin, and any other has no spin, even if it's magnetic. The barriers' changes on switching also miss our mark. Eight are a mean of 0.7 eV (130%) from measured ones, which is worse than guessing no change. SrRuO₃'s screening length on BaTiO₃ is 2.1 and 3.4 times two measured ones. An electrode twice as thick moved two stacks' changes by 0.05 eV (14 and 10%). Faces of nearly the same energy can have very different barriers, and the search can miss a lower one. Between HfO₂, Hf₀.₅Zr₀.₅O₂ and ZrO₂ on one electrode, beyond the usual shift between those films, 30% of the barriers differed by over 0.25 eV (14% of their mean), and the worst by 2.5 eV, which can reverse the change on switching. So such a difference may come from the face that was found, and not from the film or electrode."], "members": [{"member": "ending in PbO", "r²SCAN+rVV10": 0.96}, {"member": "ending in TiO₂", "r²SCAN+rVV10": 1.0}]}, {"quantity": "the top electrode's electron barrier with the polarisation pointing away from it, less that with it pointing towards it, in eV", "methods_and_checks": ["Each is a shorted, periodic stack at 0 K, relaxed in r²SCAN+rVV10 in VASP from one domain, with interfaces that the learned potential PET-MAD proposed. The other methods are single points on that structure. The electrodes are strained onto the film, by amounts and in cells that can differ between members. An alloy is one ordered arrangement. A stack with an electrode of pure Fe, Co or Ni has collinear spin, and any other has no spin, even if it's magnetic. A barrier is the distance from the Fermi level to the film's band edge, extrapolated to its outermost cations along the straight line of the electrostatic potential at its middle's atoms, whose slope is the field. In a polar (001) fluorite that line is fitted with a tail from each face, which falls to 31% a plane, so its field is the one that the middle would have without the faces' distortions. A cubic electrode on a perovskite starts from one registry in both polarities, and otherwise each polarity has its own lowest interfaces. A change in their bonding can outweigh the imperfect screening, and reverse the sign. The barriers' changes on switching also miss our mark. Eight are a mean of 0.7 eV (130%) from measured ones, which is worse than guessing no change. SrRuO₃'s screening length on BaTiO₃ is 2.1 and 3.4 times two measured ones. An electrode twice as thick moved two stacks' changes by 0.05 eV (14 and 10%). Faces of nearly the same energy can have very different barriers, and the search can miss a lower one. Between HfO₂, Hf₀.₅Zr₀.₅O₂ and ZrO₂ on one electrode, beyond the usual shift between those films, 30% of the barriers differed by over 0.25 eV (14% of their mean), and the worst by 2.5 eV, which can reverse the change on switching. So such a difference may come from the face that was found, and not from the film or electrode."], "members": [{"member": "ending in PbO", "r²SCAN+rVV10": 0.43, "PBEsol": 0.38, "LDA": 0.41, "RPBE": 0.42, "TASK": 0.56}, {"member": "ending in TiO₂", "r²SCAN+rVV10": 0.05, "PBEsol": 0.05, "LDA": 0.05, "RPBE": 0.05, "TASK": 0.1}], "agreement": {"margin": 0.05, "all methods": {"on_each_member's_sign": {"agree": 1, "disagree": 0, "too_close_to_tell": 1}, "on_each_pair's_order": {"agree": 1, "disagree": 0}}, "PBEsol against r²SCAN+rVV10": {"on_each_member's_sign": {"agree": 1, "disagree": 0, "too_close_to_tell": 1}, "on_each_pair's_order": {"agree": 1, "disagree": 0}, "mean_difference": -0.025, "mean_absolute_difference_as_percent_of_the_mean_size": 10.4, "mean_absolute_difference_in_changes_between_members_as_percent_of_their_mean_size": 13.2}, "LDA against r²SCAN+rVV10": {"on_each_member's_sign": {"agree": 1, "disagree": 0, "too_close_to_tell": 1}, "on_each_pair's_order": {"agree": 1, "disagree": 0}, "mean_difference": -0.01, "mean_absolute_difference_as_percent_of_the_mean_size": 4.2, "mean_absolute_difference_in_changes_between_members_as_percent_of_their_mean_size": 5.3}, "RPBE against r²SCAN+rVV10": {"on_each_member's_sign": {"agree": 1, "disagree": 0, "too_close_to_tell": 1}, "on_each_pair's_order": {"agree": 1, "disagree": 0}, "mean_difference": -0.005, "mean_absolute_difference_as_percent_of_the_mean_size": 2.1, "mean_absolute_difference_in_changes_between_members_as_percent_of_their_mean_size": 2.6}, "TASK against r²SCAN+rVV10": {"on_each_member's_sign": {"agree": 1, "disagree": 0, "too_close_to_tell": 1}, "on_each_pair's_order": {"agree": 1, "disagree": 0}, "mean_difference": 0.09, "mean_absolute_difference_as_percent_of_the_mean_size": 37.5, "mean_absolute_difference_in_changes_between_members_as_percent_of_their_mean_size": 21.1}}}, {"quantity": "the top electrode's effective screening length, in Å", "methods_and_checks": ["Each is a shorted, periodic stack at 0 K, relaxed in r²SCAN+rVV10 in VASP from one domain, with interfaces that the learned potential PET-MAD proposed. The other methods are single points on that structure. The electrodes are strained onto the film, by amounts and in cells that can differ between members. An alloy is one ordered arrangement. A stack with an electrode of pure Fe, Co or Ni has collinear spin, and any other has no spin, even if it's magnetic. A barrier is the distance from the Fermi level to the film's band edge, extrapolated to its outermost cations along the straight line of the electrostatic potential at its middle's atoms, whose slope is the field. In a polar (001) fluorite that line is fitted with a tail from each face, which falls to 31% a plane, so its field is the one that the middle would have without the faces' distortions. The effective screening length is ε₀ times the barrier's change on switching, over the displacement field's. A cubic electrode on a perovskite starts from one registry in both polarities, and otherwise each polarity has its own lowest interfaces. A change in their bonding can outweigh the imperfect screening, and reverse the sign. The barriers' changes on switching also miss our mark. Eight are a mean of 0.7 eV (130%) from measured ones, which is worse than guessing no change. SrRuO₃'s screening length on BaTiO₃ is 2.1 and 3.4 times two measured ones. An electrode twice as thick moved two stacks' changes by 0.05 eV (14 and 10%). Faces of nearly the same energy can have very different barriers, and the search can miss a lower one. Between HfO₂, Hf₀.₅Zr₀.₅O₂ and ZrO₂ on one electrode, beyond the usual shift between those films, 30% of the barriers differed by over 0.25 eV (14% of their mean), and the worst by 2.5 eV, which can reverse the change on switching. So such a difference may come from the face that was found, and not from the film or electrode."], "members": [{"member": "ending in PbO", "r²SCAN+rVV10": 0.02}, {"member": "ending in TiO₂", "r²SCAN+rVV10": 0.002}]}, {"quantity": "the field along the polarisation, in MV/cm", "methods_and_checks": ["Each is a shorted, periodic stack at 0 K, relaxed in r²SCAN+rVV10 in VASP from one domain, with interfaces that the learned potential PET-MAD proposed. The other methods are single points on that structure. The electrodes are strained onto the film, by amounts and in cells that can differ between members. An alloy is one ordered arrangement. A stack with an electrode of pure Fe, Co or Ni has collinear spin, and any other has no spin, even if it's magnetic. A barrier is the distance from the Fermi level to the film's band edge, extrapolated to its outermost cations along the straight line of the electrostatic potential at its middle's atoms, whose slope is the field. In a polar (001) fluorite that line is fitted with a tail from each face, which falls to 31% a plane, so its field is the one that the middle would have without the faces' distortions. A cubic electrode on a perovskite starts from one registry in both polarities, and otherwise each polarity has its own lowest interfaces. A change in their bonding can outweigh the imperfect screening, and reverse the sign. The barriers' changes on switching also miss our mark. Eight are a mean of 0.7 eV (130%) from measured ones, which is worse than guessing no change. SrRuO₃'s screening length on BaTiO₃ is 2.1 and 3.4 times two measured ones. An electrode twice as thick moved two stacks' changes by 0.05 eV (14 and 10%). Faces of nearly the same energy can have very different barriers, and the search can miss a lower one. Between HfO₂, Hf₀.₅Zr₀.₅O₂ and ZrO₂ on one electrode, beyond the usual shift between those films, 30% of the barriers differed by over 0.25 eV (14% of their mean), and the worst by 2.5 eV, which can reverse the change on switching. So such a difference may come from the face that was found, and not from the film or electrode."], "members": [{"member": "ending in PbO", "r²SCAN+rVV10": -1.25, "PBEsol": -1.12, "LDA": -1.2, "RPBE": -1.23, "TASK": -1.63}, {"member": "ending in TiO₂", "r²SCAN+rVV10": -0.14, "PBEsol": -0.14, "LDA": -0.14, "RPBE": -0.16, "TASK": -0.29}], "agreement": {"margin": 0.3, "all methods": {"on_each_member's_sign": {"agree": 1, "disagree": 0, "too_close_to_tell": 1}, "on_each_pair's_order": {"agree": 1, "disagree": 0}}, "PBEsol against r²SCAN+rVV10": {"on_each_member's_sign": {"agree": 1, "disagree": 0, "too_close_to_tell": 1}, "on_each_pair's_order": {"agree": 1, "disagree": 0}, "mean_difference": 0.065, "mean_absolute_difference_as_percent_of_the_mean_size": 9.4, "mean_absolute_difference_in_changes_between_members_as_percent_of_their_mean_size": 11.7}, "LDA against r²SCAN+rVV10": {"on_each_member's_sign": {"agree": 1, "disagree": 0, "too_close_to_tell": 1}, "on_each_pair's_order": {"agree": 1, "disagree": 0}, "mean_difference": 0.025, "mean_absolute_difference_as_percent_of_the_mean_size": 3.6, "mean_absolute_difference_in_changes_between_members_as_percent_of_their_mean_size": 4.5}, "RPBE against r²SCAN+rVV10": {"on_each_member's_sign": {"agree": 1, "disagree": 0, "too_close_to_tell": 1}, "on_each_pair's_order": {"agree": 1, "disagree": 0}, "mean_difference": 0.0, "mean_absolute_difference_as_percent_of_the_mean_size": 2.9, "mean_absolute_difference_in_changes_between_members_as_percent_of_their_mean_size": 3.6}, "TASK against r²SCAN+rVV10": {"on_each_member's_sign": {"agree": 1, "disagree": 0, "too_close_to_tell": 1}, "on_each_pair's_order": {"agree": 1, "disagree": 0}, "mean_difference": -0.265, "mean_absolute_difference_as_percent_of_the_mean_size": 38.1, "mean_absolute_difference_in_changes_between_members_as_percent_of_their_mean_size": 20.7}}}]}